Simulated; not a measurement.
{"formula": "K2Co3Se4", "space_group": "Fmmm", "property": "relaxed structure and formation energy", "method": {"name": "r²SCAN", "program": "dft", "known_error": "On compounds other than oxides and halides in our tests, it missed measured formation enthalpies by 0.06 eV per atom and volumes by 1.6% on average. Its competing phases and elements may have used any of our builds. Put on one zero, their energies agreed within 0.13 meV per atom in nine of ten, but about one magnetic run in fifty ended in another state."}, "notes": ["A learned potential took the relaxation's first steps, and DFT finished it. No distortion of lower symmetry was looked for, except any that an order of spins or orbitals brings, so the crystal may be unstable against one.", "The hull is built from a list of measured and predicted phases of these elements, in the same method. Most of those were relaxed by a learned potential and then loosely by DFT, which in a few left the potential's cell as it was.", "In our tests the cohesive energies of 22 transition metals missed by 0.4 eV per atom on average, and a compound carries its elements' errors in proportion.", "A label such as Co1 counts that element's sites, in the structure's order.", "Its gap is called direct or indirect in the zone of the magnetic cell, which is twice as large as the crystal's primitive cell and folds its bands.", "r²SCAN can choose the wrong magnetic order, or give one to a crystal that really has none."], "caution": "Some of these results are doubtful; see the notes after them.", "structure": {"cell": {"a": 5.926, "b": 10.195, "c": 13.732}, "sites": [["K", "8i", 0, 0, 0.3495], ["Co", "4a", 0, 0, 0], ["Co", "8e", 0.25, 0.25, 0], ["Se", "16m", 0, 0.1663, 0.1149]], "relaxed_in": "r²SCAN", "before_relaxation": {"source": "a calculated one from the Alexandria database", "space_group": "Fmmm", "cell": {"a": 5.947, "b": 10.218, "c": 14.051}, "sites": [["K", "8i", 0, 0, 0.353], ["Co", "4a", 0, 0, 0], ["Co", "8e", 0.25, 0.25, 0], ["Se", "16m", 0, 0.1665, 0.1133]]}}, "values": {"formation_energy_eV_per_atom": -0.65, "energy_above_hull_meV_per_atom": 72, "cohesive_energy_eV_per_atom": 3.54, "band_gap_eV": 1.08, "gap_is_direct": false, "least_direct_gap_eV": 1.13, "density_g_per_cm3": 4.57, "volume_Å3_per_atom": 23.05, "magnetic_order": "antiferromagnetic", "kind_of_order_is_decided_in_this_method": false, "net_moment_μB_per_formula_unit": 0.0, "dimensions_of_bonding": 3, "is_polar": false, "nearest_neighbours_Å": {"Co–Se": 2.32, "K–Se": 3.44}, "neighbours": {"K": "8 Se (2 at 3.44, 4 at 3.45 and 2 at 3.64 Å) and 6 Co (4 at 3.60 and 2 at 3.61 Å)", "Co1": "4 Se at 2.32 Å and 4 Co at 2.95 Å [CoSe₄ square, angles 86 to 94°]", "Co2": "4 Se at 2.33 Å and 4 Co (2 at 2.95 and 2 at 2.96 Å) [CoSe₄ square, angles 85 to 95°]", "Se": "3 Co (1 at 2.32 and 2 at 2.33 Å) and 4 K (1 at 3.44, 2 at 3.45 and 1 at 3.64 Å)"}, "lowest_mixture_of_other_formulas": [{"formula": "K2CoSe2", "space_group": "Ibam", "share_of_atoms": 0.556, "formation_energy_eV_per_atom": -1.006, "structure_is_from": "the Materials Project"}, {"formula": "CoSe", "space_group": "F-43m", "share_of_atoms": 0.444, "formation_energy_eV_per_atom": -0.304, "structure_is_by_analogy": true}], "energy_above_that_mixture_meV_per_atom": 44}, "notes_on_the_results": {"notes": ["Through its 4 Se, each Co shares edges with 4 Co. That count leaves out K.", "The formation energy is relative to bcc K, ferromagnetic fcc Co (lower in r²SCAN than its usual form) and trigonal Se.", "The crystal lies 72 meV per atom above another structure of this formula, one from our own calculations in space group Ibam. That structure has a formation energy of −0.721 eV per atom and 24.5 Å³ per atom, and is listed with 18 atoms in its primitive cell. On its own mesh of k-points, that structure's gap is 0.9 eV in r²SCAN (a full calculation may find another magnetic order, and a gap that differs by about 1 eV).", "The magnetic order is undecided, since the lowest states are too close to rank with confidence.", "The gap depends on the order: in r²SCAN and on the same k-points, another state, with a net moment of 3.0 μB per formula unit, has a gap that is 0.19 eV narrower.", "Without a U, the gap in r²SCAN of a compound with moments on an open d shell can be several times too narrow."]}, "run_times": {"relaxation_and_ground_state": ["The learned potential PET-OMat, first guess at the structure, which DFT may not use (9 atoms): 12 s on 4 vCPUs (AMD EPYC).", "r²SCAN single point, 14 runs: from 8 s (9 atoms, 48 k-points, light settings) to 34 s (9 atoms, 48 k-points, spin-polarised, light settings) on 4 vCPUs (Intel Xeon), summing to 5.0 min.", "r²SCAN single point, 2 runs (18 atoms, spin-polarised): 15 s (32 k-points, light settings) and 21 s (96 k-points) on 16 vCPUs (Intel Xeon).", "r²SCAN relaxation (9 atoms, 48 k-points, spin-polarised, 5 steps): 21 s on 4 vCPUs (Intel Xeon).", "r²SCAN single point with band energies, 3 runs (18 atoms, 96 k-points, spin-polarised): from 17 s (bands at 68 k-points) to 40 s (bands at 48 k-points) on 16 vCPUs, summing to 80 s.", "Together these used 53 vCPU-minutes."]}}